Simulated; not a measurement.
{"formula": "SbCl2F5", "space_group": "P-1", "property": "band gap under pressure", "method": {"name": "r²SCAN+rVV10, from cells of slightly less and more volume with the shape and atoms relaxed, at 0 K", "program": "dft", "known_error": "In our tests of r²SCAN on nine mostly stiff crystals without moments, the gap's dE/d ln V was on average 1.0 eV from the measured one and its dE/dP 7 meV per GPa, though a soft crystal's error per GPa can be many times that."}, "notes": ["Its molecules, chains or layers are only weakly bound to one another, so the modulus, and any slope per GPa, is rough.", "The slopes leave out spin–orbit coupling, which can change them.", "The remaining notes are on the crystal's structure and ground state.", "The gap of a halide in r²SCAN+rVV10 is typically 25 to 35% too narrow, by our tests."], "caution": "Some of these results are doubtful; see the notes after them.", "structure": {"cell": {"a": 4.041, "b": 6.315, "c": 6.211, "alpha": 99.54, "beta": 89.97, "gamma": 85.64}, "sites": [["Sb", "1a", 0, 0, 0], ["Cl", "2i", 0.3997, 0.5339, 0.3619], ["F", "1d", 0.5, 0, 0], ["F", "2i", 0.0347, 0.7114, 0.0296], ["F", "2i", 0.0099, 0.9233, 0.6992]], "relaxed_in": "r²SCAN+rVV10", "starting_structure": "a calculated one from the Alexandria database"}, "values": {"gap_slope_with_pressure_meV_per_GPa": 58.4, "gap_slope_with_log_volume_eV": -0.64, "least_direct_gap_slope_with_log_volume_eV": -1.12, "hydrostatic_bulk_modulus_GPa": 10.9}, "ground_state": {"method": "r²SCAN+rVV10", "program": "dft", "energy_above_hull_meV_per_atom": 40, "band_gap_eV": 2.02, "band_gap_with_spin_orbit_eV": 2.01, "magnetic_order": "none"}, "notes_on_the_results": {"notes": ["With 2% less and more volume (steps of 0.02 in ln V), and the shape and atoms relaxed, the pressure changes by +0.24 and −0.20 GPa, which is a bulk modulus of 10.9 GPa. Each 1% of volume changes a by 0.05%, b by 0.25% and c by 0.74%, and the angles too.", "The r²SCAN+rVV10 gap changes by +13 meV when squeezed and by −12 meV when stretched, so dE/d ln V is −0.64 eV and dE/dP is 58.4 meV per GPa.", "The least direct gap changes by +22 meV when squeezed and by −23 meV when stretched, so its dE/d ln V is −1.12 eV and its dE/dP is 103.0 meV per GPa.", "A slope of under 1 eV in the volume is within the method's error, so even its sign is unsure."]}, "run_times": {"this_property": ["r²SCAN+rVV10 relaxation in a fixed cell, 11 runs (8 atoms, 240 k-points): from 5 s (1 step) to 43 s (4 steps) on 16 vCPUs, summing to 2.8 min.", "r²SCAN+rVV10 single point with band energies, 3 runs (8 atoms): from 5 s (60 k-points, bands at 86 k-points) to 7 s (64 k-points, bands at 111 k-points) on 16 vCPUs (Intel Xeon), summing to 18 s.", "Together these used 49 vCPU-minutes."]}}